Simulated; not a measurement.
{"formula": "KCeGeSe4", "space_group": "P2_1", "property": "surface energy and band edges", "of": {"face": "(0 1 1)", "terminations": ["half a plane of K, with Se at 1.52 Å beneath it as cut", "half a plane of K, with Se at 0.17 Å, Se at 0.32 Å and Se at 0.50 Å beneath it as cut"]}, "method": {"name": "r²SCAN+rVV10 on a slab", "program": "dft"}, "notes": ["The cut leaves half of one plane on each side, and a face that ends in a whole plane can have very different values.", "The cut breaks 9.3 K–Se (3.32 to 3.87 Å) and 4.0 Ce–Se (3.07 to 3.15 Å) bonds per nm², for the two new faces together.", "The slab's two sides differ, so its energy and stress are their means, and any pair of numbers is in the order of the terminations.", "The slab is bare and stoichiometric. A learned potential (PET-OMat) chose its cut.", "The remaining notes are on the crystal's structure and ground state.", "r²SCAN leaves the 4f electron of trivalent Ce at the Fermi level, which can make an insulator a metal. A partly filled 4f shell has several states in r²SCAN, and a calculation can end in one that is up to 0.1 eV per atom above the lowest.", "r²SCAN+rVV10 can choose the wrong magnetic order, or give one to a crystal that really has none."], "caution": "Some of these results are doubtful; see the notes after them.", "structure": {"cell": {"a": 6.866, "b": 7.031, "c": 8.885, "beta": 107.93}, "sites": [["K", "2a", 0.2461, 0, 0.4381], ["Ce", "2a", 0.2659, 0.0106, 0.9431], ["Ge", "2a", 0.2838, 0.4752, 0.1841], ["Se", "2a", 0.0779, 0.4228, 0.9208], ["Se", "2a", 0.0865, 0.4723, 0.3549], ["Se", "2a", 0.4678, 0.732, 0.7656], ["Se", "2a", 0.4886, 0.75, 0.22]], "relaxed_in": "r²SCAN+rVV10", "starting_structure": "a calculated one from the Materials Project", "slab": {"atoms": 84, "thickness_A": 16.2, "surface_cell": {"a": 11.33, "b": 13.73, "gamma": 104.0}}}, "values": {"mean_surface_energy_J_per_m2": null, "ionisation_energy_eV": null, "electron_affinity_eV": null}, "ground_state": {"method": "r²SCAN+rVV10", "program": "dft", "energy_above_hull_meV_per_atom": 0, "magnetic_order": "ferromagnetic", "kind_of_order_is_decided_in_this_method": false}, "notes_on_the_results": {"notes": ["Those differ slightly, which adds to the error of any difference between the runs, and can by itself fail a check.", "As cut, the slab has an electric field inside, from a polar cut or from charge that passes between its sides, and it wasn't relaxed. Another termination of this face needn't have one. Such a field tilts a slab's levels, and makes its energy depend on its thickness. So its figures are unreliable, and none is given as a value.", "The remaining notes are on the crystal's structure and ground state.", "The magnetic order is undecided, since the lowest states are too close to rank with confidence.", "Beside the open 4f shell of trivalent Ce, the gap in r²SCAN+rVV10 usually opens at the 4f levels, and one of this size was typically a third of HSE06's in our tests."], "on_the_method": {"known_error": "None applies, since it gives no value."}}, "run_times": {"this_property": ["The learned potential PET-OMat, first guess at the structure, which DFT may not use (14 atoms): 16 s on 4 vCPUs (Intel Xeon).", "The learned potential PET-OMat, screening and relaxations of candidate slabs, 5 runs (at most 96 atoms): from 76 s (1 face) to 6.6 min (13 faces) on 16 vCPUs, summing to 13 min.", "r²SCAN+rVV10 relaxation in a fixed cell, with its SCF unconverged, 4 runs (spin-polarised, cell with vacuum): from 22 min (28 atoms, 12 k-points) to 46 min (42 atoms, 16 k-points) on 16 vCPUs (Intel Xeon), summing to 2.4 h.", "r²SCAN+rVV10 relaxation in a fixed cell, with its SCF unconverged, 3 runs (70 atoms, 4 k-points, spin-polarised, cell with vacuum): 35 min to 1.7 h each on 32 vCPUs (Intel Xeon), summing to 4.0 h.", "r²SCAN+rVV10 relaxation in a fixed cell, 4 runs (spin-polarised, cell with vacuum): from 27 min (28 atoms, 16 k-points, 4 steps) to 98 min (42 atoms, 12 k-points, 6 steps) on 32 vCPUs (Intel Xeon), summing to 4.0 h.", "r²SCAN+rVV10 single point, 7 runs (spin-polarised): from 7.5 min (14 atoms, 72 k-points) to 43 min (28 atoms, 20 k-points, cell with vacuum) on 16 vCPUs (Intel Xeon), summing to 2.4 h.", "r²SCAN+rVV10 single point, 3 runs (spin-polarised): from 32 min (14 atoms, 560 k-points) to 56 min (42 atoms, 20 k-points, cell with vacuum) on 32 vCPUs (Intel Xeon), summing to 2.0 h.", "r²SCAN+rVV10 single point, with its SCF unconverged, 3 runs (spin-polarised): from 40 min (14 atoms, 560 k-points) to 44 min (42 atoms, 12 k-points, cell with vacuum) on 16 vCPUs (Intel Xeon), summing to 2.1 h.", "r²SCAN+rVV10 single point with band energies, with its SCF unconverged, 2 runs (42 atoms, spin-polarised, cell with vacuum): 31 min (12 k-points, bands at 14 k-points) and 45 min (20 k-points, bands at 16 k-points) on 16 vCPUs (Intel Xeon).", "r²SCAN+rVV10 single point with band energies, 2 runs (42 atoms, spin-polarised, cell with vacuum): 25 min (12 k-points, bands at 14 k-points) and 53 min (20 k-points, bands at 16 k-points) on 32 vCPUs (Intel Xeon).", "r²SCAN+rVV10 single point with band energies (14 atoms, 3×3×3 k-mesh, bands at 1 k-point, spin-polarised): 15 min on 4 vCPUs (Intel Xeon).", "r²SCAN+rVV10 single point with band energies (14 atoms, 54 k-points, bands at 1 k-point, spin-polarised): 7.1 min on 16 vCPUs (Intel Xeon).", "HSE06 single point with band energies, with its SCF unconverged, 2 runs (14 atoms, 3×3×3 k-mesh, bands at 3 k-points, spin-polarised): 2.1 to 4.2 min each on 16 vCPUs (Intel Xeon).", "PBEsol+U single point, 2 runs (14 atoms, 6 k-points, spin-polarised): 17 s to 4.0 min each on 4 vCPUs (AMD EPYC).", "PBEsol+U search for the lowest filling of the orbitals (14 atoms, 6 k-points, spin-polarised, light settings): 61 s on 4 vCPUs (AMD EPYC).", "HSE06 single point with band energies (14 atoms, 3×3×3 k-mesh, bands at 3 k-points, spin-polarised): 22 min on 16 vCPUs (AMD EPYC).", "HSE06 single point, with its SCF unconverged, 4 runs (28 atoms, spin-polarised, cell with vacuum): from 10 min (9 k-points) to 22 min (6 k-points) on 16 vCPUs (Intel Xeon), summing to 64 min.", "r²SCAN+rVV10 single point, 8 runs (spin-polarised): from 93 s (14 atoms, 105 k-points) to 19 min (42 atoms, 56 k-points, cell with vacuum) on 16 vCPUs, summing to 68 min.", "r²SCAN+rVV10 relaxation in a fixed cell, out of memory, 2 runs (70 atoms, 4 k-points, spin-polarised, cell with vacuum): 3 s each on 32 vCPUs (Intel Xeon).", "r²SCAN+rVV10 relaxation in a fixed cell, unfinished (70 atoms, 4 k-points, spin-polarised, cell with vacuum): 5.0 h on 32 vCPUs (Intel Xeon).", "Together these used 702 vCPU-hours.", "These runs were for 7 cuts of its faces together."]}}